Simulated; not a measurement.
{"formula": "RbAuSeS2", "space_group": "C2/c", "property": "Bader charges", "method": {"name": "r²SCAN+rVV10, with Bader's analysis of the density", "program": "our DFT code", "known_error": "In our tests on over 100 crystals, our DFT code's and VASP's mean charges of an element differed by 0.01 e in the median, and by about 0.3 e at most, in perchlorates, where our DFT code's match a calculation with all the electrons."}, "notes": ["A Bader charge is not an oxidation state: in a salt it's usually smaller, and in an alloy it also counts how the atoms share the space.", "Our own script averages the atoms' charges, and gives any maximum of the density on a bond between two like atoms of a non-metal or metalloid to those atoms.", "The values leave out spin–orbit coupling.", "The remaining notes are on the crystal's structure and ground state.", "The gap in r²SCAN+rVV10 is typically 20 to 30% too narrow, by our tests."], "structure": {"cell": {"a": 6.395, "b": 12.402, "c": 7.223, "beta": 106.45}, "sites": [["Rb", "4e", 0, 0.144, 0.25], ["Au", "4e", 0, 0.4225, 0.25], ["Se", "4e", 0, 0.8006, 0.25], ["S", "8f", 0.2431, 0.4121, 0.07]], "relaxed_in": "r²SCAN+rVV10", "starting_structure": "a calculated one, made by putting other elements into a structure from the Materials Project or the Crystallography Open Database and relaxing it with the learned potential PET-OMat"}, "values": {"mean_charges_e": {"Rb": 0.83, "Au": 0.07, "Se": 0.06, "S": -0.48}, "mean_basin_volumes_Å3": {"Rb": 27.3, "Au": 29.1, "Se": 29.4, "S": 25.8}}, "ground_state": {"method": "r²SCAN+rVV10", "program": "our DFT code", "energy_above_hull_meV_per_atom": 32, "magnetic_order": "none"}, "run_times": {"this_property": ["Our DFT code, r²SCAN+rVV10 single point with Bader charges (10 atoms, 180 k-points): 18 s on 16 vCPUs (Intel Xeon)."]}}